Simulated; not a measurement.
{"formula": "AgCuAl2Te4", "space_group": "I-4", "property": "point defect", "of": {"defect": "Cu vacancy"}, "method": {"name": "HSE06 supercell at one k-point, with the atoms held where r²SCAN+rVV10 left them after a search in PBEsol, and corrected for its size", "program": "VASP 6.6.1, with our DFT code for the band gap and the permittivities, and pydefect 0.10.1 for the correction", "known_error": "This sort of defect wasn't checked systematically, but donors' levels deeper than 0.1 eV were 0.3 eV from measured ones on average, and anion vacancies' 0.5 eV."}, "notes": ["Charges from +1 to −1 were calculated, in a supercell of 48 atoms whose images lie 11.5 Å apart. There, at one mean-value k-point, away from Γ, VASP relaxed six defect structures with PBEsol, and then, with r²SCAN+rVV10, the best at each charge that the defect held. A relaxation stops, often at its first step in the second functional, once it is predicted to gain under 4 meV more in the first or 8 meV in the second, and that gain is counted. One that runs out of steps may have up to 50 meV left. The size correction (after Kumagai and Oba) uses a static permittivity of 9.7 to 9.9 by axis.", "A shallow level's depth isn't the hybrid's own, since the model takes its mass and permittivity from the study in r²SCAN.", "The remaining notes are on the crystal's structure and ground state.", "r²SCAN+rVV10 puts Cu's and Ag's filled d levels too high, so such a compound's gap is typically 0.6 to 1.1 eV too narrow, and can close.", "With spin–orbit coupling a gap in r²SCAN+rVV10 is usually too narrow, so it needn't be nearer the real one than the gap without."], "caution": "Some of these results are doubtful; see the notes after them.", "structure": {"cell": {"a": 6.16, "c": 12.05}, "sites": [["Ag", "2a", 0, 0, 0], ["Cu", "2c", 0, 0.5, 0.25], ["Al", "2b", 0, 0, 0.5], ["Al", "2d", 0, 0.5, 0.75], ["Te", "8g", 0.2372, 0.2445, 0.3692]], "relaxed_in": "r²SCAN+rVV10", "starting_structure": "a calculated one from the Open Quantum Materials Database"}, "values": {"host_band_gap_eV": 2.12, "stable_charges": [0, -1], "transition_levels": [{"charges": "0/-1", "above_valence_band_eV": 0.08, "below_conduction_band_eV": 2.04, "kind": "shallow acceptor"}]}, "ground_state": {"method": "r²SCAN+rVV10", "program": "our DFT code", "energy_above_hull_meV_per_atom": 7, "magnetic_order": "none"}, "notes_on_the_results": {"notes": ["VASP then ran HSE06 on two of the defect's structures and on the perfect cell, with the atoms held. Those are the states that were stable in r²SCAN or might become so, and the hybrid hasn't tested any other charge. The valence-band top is the perfect cell's highest level, moved by r²SCAN's step from its k-point to the true top, and the gap of 2.1 eV is HSE06's by our DFT code. These values leave out spin–orbit coupling, which narrows the ground state's gap by 0.14 eV.", "As the Fermi level rises through the gap, the defect's charge goes from 0 to −1. (0/−1) is shallow: no deeper state of its hole was found, and a hydrogen-like model with a calculated band mass of 0.55 free-electron masses binds it by roughly 0.078 eV. No positive state was found to be stable in the gap.", "Counting from the valence-band top, the study from r²SCAN+rVV10's energies, in the same gap, has (0/−1) shallow, about 0.078 eV from the valence-band top by a hydrogen-like model.", "At a charge of −1, its 4 nearest Te (at first 2.58 Å away) move about 0.1 Å inwards.", "In HSE06 some of the charge is in a band at a charge of 0, so that state is left out.", "These further numbers aren't settled. A state at a charge of 0 isn't counted, since some of the charge is in a band. If it is counted, then by HSE06's own states, at 0 and −1, (0/−1) lies 0.05 eV above the valence-band top. The energy of so spread a hole depends on the cell. At its one k-point, the perfect crystal's highest filled level lies 0.19 eV below the valence-band top, and the hole gains up to 0.10 eV by exchange with itself."]}, "run_times": {"this_property": ["Our DFT code, r²SCAN single point, 2 runs (8 atoms): 10 s (36 k-points) and 19 s (200 k-points) on 4 vCPUs (AMD EPYC).", "Our DFT code, r²SCAN single point with band energies, 3 runs (8 atoms): from 14 s (36 k-points, bands at 18 k-points) to 20 s (36 k-points, bands at 62 k-points) on 4 vCPUs (AMD EPYC), summing to 48 s.", "Our DFT code, HSE06 single point with band energies (8 atoms, 4×4×4 k-mesh, bands at 2 k-points): 80 s on 16 vCPUs (AMD EPYC).", "Our DFT code, r²SCAN DFPT Γ-point phonons, permittivity and Born charges with their ground state (8 atoms, 75 k-points, 6×6×6 k-mesh for the density and further k-points of its own for the field's response): 62 s on 16 vCPUs (AMD EPYC).", "pydefect, finite-size charge corrections, 6 runs: 2 s each on 4 vCPUs (AMD EPYC), summing to 12 s.", "Its runs, timed or not, include those on the perfect crystal, and the semilocal search for the defect's structures."]}}